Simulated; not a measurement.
{"material": "ScCuSi", "space_group": "P-62m (189)", "method": "Plane-wave PAW DFT in our DFT code, on a perfect, fully ordered crystal, which may really be disordered, or stable only at another pressure or temperature. The main method, r²SCAN, relaxed it at 0 K within its space group, and searched its primitive cell for a lower electronic or magnetic state. Its Fermi surface is in r²SCAN, PBEsol, LAK (the meta-GGA of Lebeda, Aschebrock and Kümmel) and HSE06, all from that structure and any moments, with no further search. Spin–orbit coupling is left out unless it's named. The interpolated bands were cut into sheets at a row of energies, for a thermal mean at 295 K, and Chambers's formula was summed over the electrons' semiclassical orbits on them, without magnetic breakdown. Except in any section on phonons, the scattering isn't calculated. Every state is assumed to have either the same mean free path λ or the same relaxation time, whose size then cancels from the weak-field Hall coefficient.", "definitions": "The Hall tensor R is that of E = (R B) × J, and is negative for electrons. Its mean is a third of its trace. The Hall density is 1/|eR|, from that mean, and counts the carriers only for a single round pocket. ρλ is the resistivity times an equal path, and its mean is that of the mean conductivity. The Hall mobility is the size of the mean R over the mean resistivity, so in an anisotropic metal it mixes directions. It's left out where the anisotropy is extreme, or puts it above the mobility for every choice of axes. The ballistic conductance is per area of the named plane. x lies along a, y in the plane of a and b, and z at right angles to both.", "tests": "Our tests, as shares of a Hall tensor's largest component (or of 0.5e-10 m³/C, if that is more), for assumed scattering: in the main method, finer meshes and sheets moved about 4,000 metals' tensors at 0 K by a median 0.3%, about one in 100 by over 10%, and the worst by 56%. Our own sum over the triangles stands in for the orbits where the usual sheets failed, where ρλ differs over tenfold between directions, or where the tensors at 0 and 295 K lie very far apart. In PBEsol, VASP with BoltzTraP2 repeated 131 cells of up to 8 atoms within a median 2.5% for equal paths and 5% for equal times, though a tenth were over about 20% off, and the worst 73%. The finer settings moved the mean transverse magnetoresistance at 100 T nm by a median 0.3% of itself and up to 20%, where it's over 0.001%. HSE06's k-mesh is twice as coarse as the others', and neither it nor the phonons' meshes were tested.", "lab_check": "Our Hall coefficients missed their lab check, which was fixed beforehand for equal paths. In 15 nonmagnetic compounds at room temperature, two of them silicides and none an aluminide, the main method's differed from the measured ones by a median 59%, with one sign wrong, and 5 of 14 elements' signs were wrong too. For equal times the compounds' differed by 57%, with no sign wrong. With the phonons' own scattering they differed by 39%, with no sign wrong, in the 14 that gave a value. Most of the measurements are of films or were read off figures, and three doubtful ones were left out. Other studies of three of our worst misses, which we looked for only afterwards, differ from those used by up to tenfold and lie nearer to ours, so these figures may overstate our errors up to twofold.", "doubts": ["Some of these results are doubtful; see the notes after them."], "with_the_phonons'_scattering": "Its phonons weren't calculated, so its stability is unchecked too.", "Hall_coefficient_at_295_K_for_assumed_scattering_1e-10_m3_C": {"r²SCAN": {"equal_mean_free_paths": {"field along a": -10.1, "field along c": 20.3, "mean": 0.063}, "equal_relaxation_times": {"field along a": -4.92, "field along c": 27.7, "mean": 5.95}}, "PBEsol": {"equal_mean_free_paths": {"field along a": -8.83, "field along c": 19.9, "mean": 0.74}, "equal_relaxation_times": {"field along a": -6.32, "field along c": 24.5, "mean": 3.94}}, "LAK": {"equal_mean_free_paths": {"field along a": -10.4, "field along c": 20.9, "mean": 0.007}, "equal_relaxation_times": {"field along a": -4.82, "field along c": 28.1, "mean": 6.14}}, "HSE06": {"equal_mean_free_paths": {"field along a": -13.0, "field along c": 21.7, "mean": -1.4}, "equal_relaxation_times": {"field along a": -5.24, "field along c": 34.2, "mean": 7.9}}}, "its_mean_for_equal_paths": {"sign": "The methods disagree on its sign.", "range_across_methods_1e-10_m3_C": 2.14, "as_percent_of_their_mean_size": 390.0, "equal_times_give_the_opposite_sign_in": ["HSE06"]}, "by_band_in_r²SCAN_for_equal_paths": {"about": "The bands near the Fermi level, upwards in energy, but for those with next to no part. Two that a screw axis sticks together on a face of the zone count as one.", "bands": [{"percent_of_the_conductivity": 0.0, "part_of_the_mean_Hall_coefficient_1e-10_m3_C": 0.006}, {"percent_of_the_conductivity": 13.8, "part_of_the_mean_Hall_coefficient_1e-10_m3_C": 5.64}, {"percent_of_the_conductivity": 28.3, "part_of_the_mean_Hall_coefficient_1e-10_m3_C": 7.88}, {"percent_of_the_conductivity": 57.2, "part_of_the_mean_Hall_coefficient_1e-10_m3_C": -11.7}, {"percent_of_the_conductivity": 0.7, "part_of_the_mean_Hall_coefficient_1e-10_m3_C": -1.81}]}, "magnetoresistance": {"about": "The rise of the resistivity in a field, in % and to no finer than 0.001, for equal paths. It depends only on the field times the path. A mean is over fields and currents along x, y and z. These values have no lab check.", "transverse_mean": {"r²SCAN": {"100 T nm": 1.6, "1000 T nm": 57.0}, "PBEsol": {"100 T nm": 1.7, "1000 T nm": 54.0}, "LAK": {"100 T nm": 1.5, "1000 T nm": 57.0}, "HSE06": {"100 T nm": 1.1, "1000 T nm": 56.0}}, "longitudinal_mean": {"r²SCAN": {"100 T nm": 0.57, "1000 T nm": 13.0}, "PBEsol": {"100 T nm": 0.65, "1000 T nm": 13.0}, "LAK": {"100 T nm": 0.55, "1000 T nm": 13.0}, "HSE06": {"100 T nm": 0.36, "1000 T nm": 10.0}}, "in_r²SCAN_at_100_T_nm": {"field along x": {"current along x": 0.8, "current along y": 1.9, "current along z": 1.4}, "field along y": {"current along x": 1.9, "current along y": 0.76, "current along z": 1.4}, "field along z": {"current along x": 1.5, "current along y": 1.5, "current along z": 0.16}}}, "Fermi_surface": {"r²SCAN": {"rho_lambda_1e-16_ohm_m2": {"along a": 62.1, "along c": 27.4, "mean": 43.7}, "mean_speed_1e5_m_s": 4.25, "ballistic_conductance_1e15_S_m2": {"(0001)": 0.227, "(10-10)": 0.136, "(11-20)": 0.132, "(10-11)": 0.204}}, "PBEsol": {"rho_lambda_1e-16_ohm_m2": {"along a": 56.1, "along c": 26.9, "mean": 41.2}, "mean_speed_1e5_m_s": 4.08, "ballistic_conductance_1e15_S_m2": {"(0001)": 0.233, "(10-10)": 0.148, "(11-20)": 0.143, "(10-11)": 0.213}}, "LAK": {"rho_lambda_1e-16_ohm_m2": {"along a": 62.9, "along c": 27.7, "mean": 44.2}, "mean_speed_1e5_m_s": 4.35, "ballistic_conductance_1e15_S_m2": {"(0001)": 0.224, "(10-10)": 0.134, "(11-20)": 0.13, "(10-11)": 0.202}}, "HSE06": {"rho_lambda_1e-16_ohm_m2": {"along a": 70.7, "along c": 29.7, "mean": 48.4}, "mean_speed_1e5_m_s": 5.24, "ballistic_conductance_1e15_S_m2": {"(0001)": 0.208, "(10-10)": 0.12, "(11-20)": 0.116, "(10-11)": 0.186}}}, "at_0_K": {"Hall_coefficient_1e-10_m3_C": {"r²SCAN": {"equal_mean_free_paths": {"field along a": -10.2, "field along c": 23.4, "mean": 0.979}, "equal_relaxation_times": {"field along a": -5.39, "field along c": 28.0, "mean": 5.75}}, "PBEsol": {"equal_mean_free_paths": {"field along a": -9.26, "field along c": 20.8, "mean": 0.749}, "equal_relaxation_times": {"field along a": -6.79, "field along c": 24.4, "mean": 3.6}}, "LAK": {"equal_mean_free_paths": {"field along a": -10.6, "field along c": 25.6, "mean": 1.48}, "equal_relaxation_times": {"field along a": -5.24, "field along c": 28.7, "mean": 6.07}}, "HSE06": {"equal_mean_free_paths": {"field along a": -13.3, "field along c": 19.6, "mean": -2.35}, "equal_relaxation_times": {"field along a": -5.53, "field along c": 33.3, "mean": 7.4}}}, "largest_change_of_a_component_with_finer_meshes_and_sheets_in_r²SCAN": {"equal_mean_free_paths": {"1e-10_m3_C": 0.084, "percent_of_the_largest_component": 0.4}, "equal_relaxation_times": {"1e-10_m3_C": 0.1, "percent_of_the_largest_component": 0.4}}}, "copper_calculated_likewise": {"Hall_coefficient_at_295_K_1e-10_m3_C": {"with_the_phonons'_scattering": {"r²SCAN": -0.399, "PBEsol": -0.389, "RPBE": -0.477}, "equal_mean_free_paths": {"r²SCAN": -0.357, "PBEsol": -0.358, "LAK": -0.35, "HSE06": -0.375}, "equal_relaxation_times": {"r²SCAN": -0.452, "PBEsol": -0.453, "LAK": -0.444, "HSE06": -0.472}}, "transverse_magnetoresistance_at_100_T_nm_percent": {"r²SCAN": 0.027, "PBEsol": 0.027, "LAK": 0.027, "HSE06": 0.028}}, "structure_in_r²SCAN": {"conventional_cell": {"lengths_A": [6.3794, 6.3794, 3.9354], "angles_deg": [90.0, 90.0, 120.0]}, "primitive_vectors_A": [[6.3794, 0.0, 0.0], [-3.1897, 5.5247, 0.0], [0.0, 0.0, 3.9354]], "fractional_sites": [["Sc", 0.4309, 0.0, 0.0], ["Sc", 0.0, 0.4309, 0.0], ["Sc", 0.5691, 0.5691, 0.0], ["Cu", 0.7581, 0.0, 0.5], ["Cu", 0.0, 0.7581, 0.5], ["Cu", 0.2419, 0.2419, 0.5], ["Si", 0.0, 0.0, 0.0], ["Si", 0.3333, 0.6667, 0.5], ["Si", 0.6667, 0.3333, 0.5]]}, "notes_on_the_results": {"doubts": ["In r²SCAN its bands' parts of the mean Hall coefficient for equal paths nearly cancel, so unequal scattering could change even its sign.", "In r²SCAN its ρλ differs 2.3-fold between directions, so a polycrystal's Hall coefficient can lie far from this mean."]}, "run_times": ["r²SCAN relaxation of the crystal, with a search for lower electronic states, in our DFT code (9 atoms): 283 s on 32 vCPUs (Intel Xeon).", "r²SCAN Fermi sheets at 295 K, with their orbits in a magnetic field, in our DFT code (9 atoms): 232 s on 16 vCPUs (Intel Xeon).", "r²SCAN Fermi sheets at 0 K, with their orbits in a magnetic field, in our DFT code, 2 runs (9 atoms): 26 to 35 s each on 16 vCPUs (AMD EPYC, Intel Xeon).", "PBEsol Fermi sheets at 295 K, with their orbits in a magnetic field, in our DFT code (9 atoms): 108 s on 16 vCPUs (AMD EPYC).", "PBEsol Fermi sheets at 0 K, with their orbits in a magnetic field, in our DFT code (9 atoms): 25 s on 16 vCPUs (AMD EPYC 9755).", "LAK Fermi sheets at 295 K, with their orbits in a magnetic field, in our DFT code (9 atoms): 84 s on 16 vCPUs (AMD EPYC).", "LAK Fermi sheets at 0 K, with their orbits in a magnetic field, in our DFT code (9 atoms): 63 s on 16 vCPUs (Intel Xeon).", "HSE06 Fermi sheets at 295 K, with their orbits in a magnetic field, in our DFT code (9 atoms): 108 s on 16 vCPUs (AMD EPYC).", "HSE06 Fermi sheets at 0 K, with their orbits in a magnetic field, in our DFT code (9 atoms): 61 s on 16 vCPUs (AMD EPYC)."]}